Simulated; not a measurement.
{"formula": "Li2AgCrCl6", "space_group": "R3", "property": "orbital make-up of the electronic states", "method": {"name": "r²SCAN+U (U = 1 eV on Cr), with Löwdin's projections of the states", "program": "our DFT code", "known_error": "In our tests on eleven compounds of Cr to Ni, VASP's U, which acts on other orbitals than our DFT code's, gave the d states 1 to 9 points more of the valence edge, in one made the lowest empty state another band's, and moved the d states' centre up by up to 0.4 eV and the anion's p down by up to 0.6 in the five where those were compared, while another choice of orbitals often changes a share by 10 to 60% of itself."}, "notes": ["Our DFT code projects the states on free atoms' orbitals, made orthogonal by Löwdin's method, and our own script averages over energy, so counts and shares are approximate.", "A shell's centre is the mean energy of the middle 80% of its filled states, over all its element's atoms, and its marks are the means around their 10% and 90% points. Its count includes its share of the bonds, so a formally empty shell has one too.", "Energies are from the valence-band top, and states are counted down to −12 eV, or −17 for Cr 3d and Cl 3p. A shell may have gaps between its marks, so its centre is a mean and needn't be a level. Weight in a distant band can pull a mark far out, and the centre too.", "The U lowers the filled states of the shell that it acts on and raises the empty ones, so these figures depend on its size.", "The shares of the highest filled and the lowest empty state are means over any states that are degenerate with them. Those within 0.3 eV can differ, since a flatter band nearby can outweigh that state.", "The rest of the states lies in shells that aren't named, such as most elements' outer s, or in no orbital, as between the atoms. Most metals' empty p shells aren't projected on, so their neighbours' counts and shares take in part of that weight.", "The remaining notes are on the crystal's structure and ground state.", "In our tests on five chlorides and bromides, the gap in r²SCAN with a U was up to 1.5 eV too narrow.", "r²SCAN+U can choose the wrong magnetic order, or give one to a crystal that really has none."], "values": {"filled_shells": {"Ag 4d": {"electrons_per_atom": 9.9, "centre_eV": -1.56, "lower_mark_eV": -3.3, "upper_mark_eV": -0.2}, "Cr 3d": {"electrons_per_atom": 4.4, "centre_eV": -2.58, "lower_mark_eV": -5.1, "upper_mark_eV": -0.9}, "Cl 3p": {"electrons_per_atom": 5.6, "centre_eV": -2.5, "lower_mark_eV": -4.1, "upper_mark_eV": -0.9}}, "shares_within_0.3_eV_of_the_valence_band_top_percent": {"Cl 3p": 48, "Ag 4d": 46, "Cr 3d": 4, "the rest": 2}, "shares_within_0.3_eV_of_the_conduction_band_bottom_percent": {"Cr 3d": 60, "Cl 3p": 31, "Ag 4d": 1, "the rest": 8}, "shares_of_the_highest_filled_state_percent": {"Cl 3p": 51, "Ag 4d": 46, "Cr 3d": 2, "the rest": 1}, "shares_of_the_lowest_empty_state_percent": {"Cr 3d": 61, "Cl 3p": 27, "the rest": 12}, "other_spins_edge_below_the_valence_band_top_eV": 0.07, "other_spins_edge_above_the_conduction_band_bottom_eV": 1.18, "top_and_bottom_have_opposite_spins": false}, "structure": {"cell": {"a": 6.338, "c": 17.503}, "sites": [["Li", "3a", 0, 0, 0], ["Li", "3a", 0, 0, 0.4836], ["Ag", "3a", 0, 0, 0.1905], ["Cr", "3a", 0, 0, 0.6759], ["Cl", "9b", 0.0098, 0.318, 0.7508], ["Cl", "9b", 0.0211, 0.7143, 0.5939]], "relaxed_in": "r²SCAN+U (U = 1 eV on Cr)", "starting_structure": "a calculated one from the Alexandria database"}, "ground_state": {"method": "r²SCAN+U", "program": "our DFT code", "energy_above_hull_meV_per_atom": 20, "magnetic_order": "ferromagnetic"}, "run_times": {"this_property": ["Our DFT code, r²SCAN+U single point with density of states (10 atoms, 5×5×5 k-mesh, 11×11×11 k-mesh for the density of states, spin-polarised): 85 s on 16 vCPUs (Intel Xeon)."]}}